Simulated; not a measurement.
{"formula": "TlCaSbI6", "space_group": "P312", "property": "spin–orbit splittings at the band edges", "method": {"name": "r²SCAN with spin–orbit coupling", "program": "our DFT code", "known_error": "In our tests on 11 semiconductors with no atom heavier than tellurium, r²SCAN's split-off energies were typically 5% under the measured ones (in Carrier and Wei, arXiv:cond-mat/0403409), while its gaps are usually too narrow, and its spin splittings have had only one test against measurement (Sakano et al., arXiv:1205.3005)."}, "notes": ["The bands, and so the gap, were made self-consistent with spin–orbit coupling, with no atom moved.", "Coordinates of k are in the reciprocal axes of the conventional cell.", "The remaining notes are on the crystal's structure and ground state.", "Without spin–orbit coupling, the gap in r²SCAN+rVV10 of a halide of Tl or Pb is typically about 10% too narrow.", "With spin–orbit coupling a gap in r²SCAN+rVV10 is usually too narrow, so it needn't be nearer the real one than the gap without."], "values": {"r²SCAN_gap_without_the_coupling_eV": 2.19, "r²SCAN_gap_with_the_coupling_eV": 1.77, "valence_top_at": "near k = (0, 0, 0.17)", "conduction_bottom_at": "near k = (0, 0, 0.48)", "valence_spin_splitting_meV": 210, "valence_spin_splitting_coefficient_α_eV_Å": 0.83, "conduction_spin_splitting_meV": 16, "conduction_spin_splitting_coefficient_α_eV_Å": 0.46}, "structure": {"cell": {"a": 7.833, "c": 7.374}, "sites": [["Tl", "1a", 0, 0, 0], ["Ca", "1d", "1/3", "2/3", 0.5], ["Sb", "1f", "2/3", "1/3", 0.5], ["I", "6l", 0.3669, 0.0083, 0.7414]], "relaxed_in": "r²SCAN+rVV10", "starting_structure": "a calculated one from the Alexandria database"}, "ground_state": {"method": "r²SCAN+rVV10", "program": "our DFT code", "energy_above_hull_meV_per_atom": 38, "magnetic_order": "none"}, "repeats": [{"of": "a study of the band edges with spin–orbit coupling", "report": ["VASP calculated the crystal again in r²SCAN with spin–orbit coupling, self-consistently and with no atom moved. VASP's levels were taken at the k-points of our DFT code's edges. The bands without the coupling are our DFT code's, and so is the finding of which levels have opposed spins.", "Band gap with the coupling: 1.80 eV, indirect, from a point near k = (0, 0, 0.17) to a point near k = (0, 0, 0.48). Here k is in the reciprocal axes of the conventional cell.", "Without the coupling, neither edge is a threefold level that lies clear of the other bands, so no split-off energy is given.", "Spins at the valence edge: the band's two branches lie 203 meV apart. The edge lies 0.142 Å⁻¹ from Γ, where time reversal makes them meet, and 64 meV higher than the band there. Near Γ they part by 2αk, with a linear coefficient α of 0.82 eV Å along [0 0 1] and 0.51 across it.", "Spins at the conduction edge: the band's two branches lie 17 meV apart. The edge lies 0.018 Å⁻¹ from A, where time reversal makes them meet, and 5.2 meV lower than the band there. Near A they part by 2αk, with a linear coefficient α of 0.47 eV Å along [0 0 1] and 0.20 across it."]}], "notes_on_the_results": {"notes": ["Without the coupling, neither edge is a threefold level that lies clear of the other bands, so no split-off energy is given.", "Spins at the valence edge: the band's two branches lie 207 meV apart. The edge lies 0.142 Å⁻¹ from Γ, where time reversal makes them meet, and 66 meV higher than the band there. Near Γ they part by 2αk, with a linear coefficient α of 0.83 eV Å along [0 0 1] and 0.53 across it. The spins point towards the point or away from it, in a radial pattern, one way where k lies along [0 0 1] and the other way where it lies across that. Their component along any one axis makes up at most 54% of their squared length, with each direction of k weighted by its splitting squared. Rashba's pattern makes up 0% of the spins' squared length, with the same weights.", "Spins at the conduction edge: the band's two branches lie 16 meV apart. The edge lies 0.018 Å⁻¹ from A, where time reversal makes them meet, and 4.9 meV lower than the band there. Near A they part by 2αk, with a linear coefficient α of 0.46 eV Å along [0 0 1] and 0.17 across it. The spins keep mostly to one axis, along [0 0 1]. Their component along it makes up 100% of their squared length, with each direction of k weighted by its splitting squared. But the spin–orbit field that splits the branches keeps less to one axis than the spins do, since they follow it more fully along some axes than along others. The field's share, which is the largest α² over the sum of α² along α's three principal axes, is 78%, and counts as the overall share. Rashba's pattern makes up 0% of the spins' squared length, with the same weights."]}, "run_times": {"this_property": ["Our DFT code, r²SCAN single point, 2 runs (9 atoms): 11 s (3×3×3 k-mesh) and 80 s (5×5×5 k-mesh) on 4 vCPUs (Intel Xeon).", "Our DFT code, r²SCAN single point with band energies, 3 runs (9 atoms, 3×3×3 k-mesh): from 29 s (bands at 16 k-points) to 59 s (bands at 39 k-points) on 4 vCPUs (Intel Xeon), summing to 2.2 min.", "Our DFT code, r²SCAN+SOC single point with band energies (9 atoms, 3×3×3 k-mesh, with a search for the band edges over many further k-points): 58 s on 16 vCPUs (Intel Xeon).", "Together these used 30 vCPU-minutes."]}}